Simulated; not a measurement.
{"formula": "BaC2O2N2", "space_group": "R-3c", "property": "phonon spectrum", "method": {"name": "harmonic phonons by finite displacements in r²SCAN", "program": "The DFT code for the forces and phonopy 4.13 for the interpolation, with our own scripts for the force constants and sums", "known_error": "In our tests of r²SCAN on insulators without moments, the highest optical frequency at Γ, without any longitudinal shift, was typically 1.3% from the measured one (91 crystals) and the entropy at 298 K 1.2% (62), with nine in ten within about 6 and 4%, but one soft polar mode was 30% too low."}, "notes": ["The force constants are from frozen waves at 4 distinct wavevectors, on a superlattice that is at least 14 Å across.", "The LO–TO splitting is from Born charges and ε∞ found by perturbation theory with r²SCAN.", "The optical frequencies at Γ are without the shift of the longitudinal modes.", "The sums over the modes are given whether or not the crystal survives to each temperature, and leave out anharmonicity and thermal expansion.", "An instability between the calculated wavevectors could be missed, as could a weak one to a uniform strain.", "The Debye temperature is that of a Debye spectrum with the same mean frequency, and can lie far from the usual one, which rests on the sound waves.", "The dispersion's lines are in the reciprocal axes of the conventional cell, and run from Γ up to the wave that doubles the primitive cell. A point with * is interpolated, which is least sure for the lowest branches, and can make a real mode imaginary. At ζ = 0 the longitudinal modes have their shift for that direction. Only the lowest and the highest modes are listed, and … stands for the rest.", "Wavevectors q are in the reciprocal axes of the conventional cell.", "The remaining notes are on the crystal's structure and ground state.", "The gap in r²SCAN is typically 20 to 30% too narrow, by our tests."], "caution": "Some of these results are doubtful; see the notes after them.", "values": {"has_imaginary_modes": null, "highest_frequency_cm-1": 1568, "optical_frequencies_at_gamma_cm-1": [30, 30, 33, 33, 67, 71, 71, 78, 80, 80, 82, 87, 87, 111, 115, 115, 116, 120, 120, 128, 128, 130, 130, 130, 140, 143, 149, 149, 155, 163, 163, 179, 179, 189, 189, 191, 191, 193, 199, 225, 225, 234, 234, 250, 250, 257, 257, 280, 309, 313, 323, 472, 472, 473, 473, 474, 474, 475, 475, 603, 603, 603, 603, 604, 604, 604, 604, 715, 716, 718, 718, 745, 747, 749, 752, 800, 800, 801, 801, 807, 807, 809, 809, 833, 843, 849, 849, 975, 975, 976, 977, 1134, 1134, 1134, 1134, 1134, 1134, 1135, 1135, 1244, 1244, 1244, 1244, 1411, 1411, 1416, 1416, 1420, 1420, 1426, 1426, 1462, 1462, 1470, 1470, 1476, 1476, 1483, 1483, 1541, 1546, 1553, 1556], "highest_longitudinal_frequency_at_gamma_cm-1": 1568, "frequencies_at_zone_boundary_cm-1": {"q = (0, 0, 3/2)": [12, 12, 12, 12, 42, 42, 55, 55, 55, 55, 81, 81, 86, 86, 86, 86, 118, 118, 118, 118, 123, 123, 129, 129, 129, 129, 141, 141, 154, 154, 154, 154, 154, 154, 187, 187, 187, 187, 189, 189, 197, 197, 229, 229, 229, 229, 254, 254, 254, 254, 311, 311, 322, 322, 472, 472, 472, 472, 474, 474, 474, 474, 603, 603, 603, 603, 604, 604, 604, 604, 716, 716, 718, 718, 745, 745, 751, 751, 800, 800, 800, 800, 808, 808, 808, 808, 843, 843, 849, 849, 975, 975, 976, 976, 1134, 1134, 1134, 1134, 1135, 1135, 1135, 1135, 1244, 1244, 1244, 1244, 1413, 1413, 1413, 1413, 1423, 1423, 1423, 1423, 1465, 1465, 1465, 1465, 1480, 1480, 1480, 1480, 1543, 1543, 1555, 1555], "q = (0, 1/2, 1)": [21, 43, 56, 57, 58, 66, 69, 72, 74, 74, 77, 84, 91, 96, 97, 97, 107, 113, 115, 120, 125, 125, 133, 134, 136, 136, 138, 140, 154, 154, 157, 164, 171, 173, 174, 177, 184, 187, 190, 194, 203, 209, 225, 231, 232, 246, 250, 252, 256, 267, 280, 285, 290, 291, 471, 471, 472, 473, 475, 477, 480, 483, 600, 600, 601, 602, 602, 603, 603, 603, 716, 717, 720, 720, 742, 742, 744, 744, 799, 800, 801, 802, 806, 807, 808, 809, 834, 836, 847, 847, 976, 977, 977, 977, 1134, 1135, 1136, 1136, 1137, 1138, 1139, 1141, 1244, 1244, 1244, 1244, 1411, 1412, 1414, 1417, 1423, 1435, 1439, 1458, 1464, 1475, 1476, 1478, 1488, 1491, 1515, 1549, 1555, 1555, 1555, 1559], "q = (1/2, 0, 1/2)": [42, 42, 50, 50, 58, 58, 70, 70, 75, 75, 84, 84, 95, 95, 97, 97, 107, 107, 118, 118, 127, 127, 135, 135, 136, 136, 137, 137, 155, 155, 159, 159, 172, 172, 177, 177, 184, 184, 192, 192, 208, 208, 228, 228, 237, 237, 250, 250, 264, 264, 282, 282, 290, 290, 471, 471, 473, 473, 475, 475, 482, 482, 600, 600, 602, 602, 602, 602, 603, 603, 716, 716, 720, 720, 742, 742, 744, 744, 800, 800, 801, 801, 808, 808, 808, 808, 836, 836, 847, 847, 976, 976, 977, 977, 1135, 1135, 1137, 1137, 1137, 1137, 1140, 1140, 1244, 1244, 1244, 1244, 1413, 1413, 1414, 1414, 1427, 1427, 1452, 1452, 1468, 1468, 1479, 1479, 1485, 1485, 1535, 1535, 1553, 1553, 1560, 1560]}, "dispersion_cm-1": {"(ζ, 0, 0)": {"ζ = 0": [0, 0, 0, 30, 30, 33, 33, 67, 71, 73, 77, 80, 80, 82, 87, 87, 111, 115, 115, 116, 120, 120, 128, "…", 1541, 1546, 1553, 1556, 1568], "ζ = 3/4*": [30, 37, 41, 43, 52, 60, 62, 69, 73, 74, 78, 81, 82, 91, 91, "…", 1515, 1537, 1547, 1548, 1556, 1556], "ζ = 3/2": [21, 43, 56, 57, 58, 66, 69, 72, 74, 74, 77, 84, 91, 96, 97, 97, "…", 1549, 1555, 1555, 1555, 1559]}, "(ζ, ζ, 0)": {"ζ = 0": [0, 0, 0, 30, 30, 33, 33, 67, 71, 73, 77, 80, 80, 82, 87, 87, 111, 115, 115, 116, 120, 120, 128, "…", 1541, 1546, 1553, 1556, 1568], "ζ = 1/3*": [38, 40, 47, 53, 55, 61, 70, 74, 81, 83, 87, 88, 91, 92, 95, "…", 1524, 1553, 1553, 1558, 1559], "ζ = 1/2": [21, 43, 56, 57, 58, 66, 69, 72, 74, 74, 77, 84, 91, 96, 97, 97, "…", 1549, 1555, 1555, 1555, 1559]}, "(0, 0, ζ)": {"ζ = 0": [0, 0, 0, 30, 30, 33, 33, 67, 71, 71, 77, 80, 80, 82, 87, 87, 111, 115, 115, 120, 120, 128, 128, 130, 130, 130, "…", 1483, 1483, 1541, 1546, 1553, 1556], "ζ = 3/4*": [5, 5, 21, 21, 21, 43, 43, 58, 66, 66, 79, 81, 83, 83, 87, 87, 115, 116, 116, 119, 119, 128, 129, 129, "…", 1482, 1482, 1541, 1545, 1553, 1556], "ζ = 3/2": [12, 12, 12, 12, 41, 41, 55, 55, 55, 55, 81, 81, 86, 86, 86, 86, 118, 118, 118, 118, 123, 123, 129, 129, 129, 129, 141, 141, 154, 154, 154, 154, 154, 154, 187, 187, 187, 187, 189, 189, 197, 197, 229, 229, 229, 229, "…", 1423, 1423, 1423, 1423, 1465, 1465, 1465, 1465, 1480, 1480, 1480, 1480, 1543, 1543, 1555, 1555]}}, "density_of_states": {"bin_width_cm-1": 100, "percent_of_modes": [13, 19, 10, 1, 6, 0, 6, 7, 9, 3, 0, 6, 3, 0, 11, 5]}, "mean_frequency_cm-1": 635, "mean_frequency_by_element_cm-1": {"Ba": 95, "C": 977, "O": 501, "N": 696}, "debye_temperature_of_the_mean_frequency_K": 1218, "widest_gap_cm-1": 164, "branch_groups": [{"branches": 42, "range_cm-1": [0, 209], "kinetic_energy_percent": {"Ba": 42, "O": 23, "N": 23, "C": 13}}, {"branches": 8, "range_cm-1": [225, 270], "kinetic_energy_percent": {"O": 51, "N": 44}}, {"branches": 4, "range_cm-1": [279, 323], "kinetic_energy_percent": {"O": 78, "N": 18}}, {"branches": 8, "range_cm-1": [471, 483], "kinetic_energy_percent": {"O": 85, "N": 12}}, {"branches": 8, "range_cm-1": [600, 605], "kinetic_energy_percent": {"N": 45, "O": 32, "C": 23}}, {"branches": 4, "range_cm-1": [715, 721], "kinetic_energy_percent": {"O": 75, "C": 23}}, {"branches": 4, "range_cm-1": [742, 752], "kinetic_energy_percent": {"C": 37, "O": 35, "N": 28}}, {"branches": 8, "range_cm-1": [799, 809], "kinetic_energy_percent": {"C": 84}}, {"branches": 4, "range_cm-1": [833, 849], "kinetic_energy_percent": {"C": 65, "N": 32}}, {"branches": 4, "range_cm-1": [975, 977], "kinetic_energy_percent": {"N": 98}}, {"branches": 8, "range_cm-1": [1134, 1141], "kinetic_energy_percent": {"N": 65, "O": 26}}, {"branches": 4, "range_cm-1": [1244, 1245], "kinetic_energy_percent": {"N": 53, "C": 47}}, {"branches": 20, "range_cm-1": [1409, 1568], "kinetic_energy_percent": {"C": 70, "N": 18, "O": 13}}], "zero_point_energy_meV_per_atom": 118.1, "vibrational_free_energy_meV_per_atom": {"50 K": 118, "100 K": 116, "200 K": 106, "298 K": 91, "600 K": 17, "1000 K": -127}, "vibrational_entropy_J_per_K_mol_atoms": {"50 K": 2.2, "100 K": 6.0, "200 K": 12.3, "298 K": 17.3, "600 K": 29.1, "1000 K": 39.9}, "isochoric_heat_capacity_J_per_K_mol_atoms": {"50 K": 3.7, "100 K": 7.3, "200 K": 11.1, "298 K": 13.9, "600 K": 19.6, "1000 K": 22.5}, "isochoric_specific_heat_at_298_K_J_per_g_K": 0.441, "mean_on_site_force_constant_N_per_m": {"Ba": 92, "C": 839, "O": 375, "N": 581}, "rms_displacement_along_one_axis_at_298_K_Å": null, "rms_displacement_along_one_axis_at_0_K_Å": null, "rms_displacement_by_axis_at_298_K_Å": null}, "structure": {"cell": {"a": 7.101, "c": 40.674}, "sites": [["Ba", "6a", 0, 0, 0.25], ["Ba", "12c", 0, 0, 0.1498], ["C", "36f", 0.038, 0.2023, 0.4621], ["O", "36f", 0.0068, 0.2685, 0.703], ["N", "36f", 0.0391, 0.2107, 0.5385]], "relaxed_in": "r²SCAN", "starting_structure": "a calculated one from the Materials Project"}, "ground_state": {"method": "r²SCAN", "program": "dft", "energy_above_hull_meV_per_atom": 0, "magnetic_order": "none"}, "notes_on_the_results": {"notes": ["The mode of 12 cm⁻¹ at q = (0, 0, 3/2) is within the calculation's noise of zero, and so might be imaginary.", "The zone's boundary is listed only where a wave doubles the cell. The softest mode there has 62% of its kinetic energy on Ba, 15% on O, 13% on N and 11% on C, and moves the atoms mostly perpendicular to c.", "A mode at Γ or on the zone's boundary is too soft, beside the calculation's noise, to be sure of its frequency or that it's real, so the displacements are unsettled and may be far off, and the sums at 50 to 200 K are less sure than the rest.", "The remaining notes are on the crystal's structure and ground state.", "An estimate puts this formula's other structure higher. It rests on a stored DFT result in the DFT code's r²SCAN+rVV10, shifted by a fit to the scale of the DFT code's r²SCAN. Only the shift depends on a structure that a learned potential relaxed."]}, "run_times": {"this_property": ["r²SCAN single point (42 atoms, 32 k-points): 26 s on 4 vCPUs (AMD EPYC).", "r²SCAN single point, 98 runs: from 14 s (42 atoms, 32 k-points) to 47 s (84 atoms, 16 k-points) on 16 vCPUs, summing to 52 min.", "r²SCAN DFPT permittivity and Born charges with their ground state (42 atoms, 25 k-points, further k-points of its own for the field's response): 24 s on 16 vCPUs (AMD EPYC).", "phonopy, phonon spectrum and thermal properties from given force constants (42 atoms): 12 s on 4 vCPUs (AMD EPYC).", "phonopy, phonon density of states from given force constants (42 atoms): 5 s on 4 vCPUs (AMD EPYC).", "phonopy, phonon dispersion from given force constants (42 atoms): 2 s on 4 vCPUs (AMD EPYC).", "Together these used 14 vCPU-hours."]}}